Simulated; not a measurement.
{"formula": "Ba2Ti3Nb4O18", "space_group": "P2_1/c", "property": "spin–orbit splittings at the band edges", "method": {"name": "r²SCAN with spin–orbit coupling", "program": "dft", "known_error": "In our tests on 11 semiconductors with no atom heavier than tellurium, r²SCAN's split-off energies were typically 5% under the measured ones (in Carrier and Wei, arXiv:cond-mat/0403409), while its gaps are usually too narrow, and its spin splittings have had only one test against measurement (Sakano et al., arXiv:1205.3005)."}, "notes": ["The bands, and so the gap, were made self-consistent with spin–orbit coupling, with no atom moved.", "The crystal has an inversion, which with time reversal keeps every level twofold, so no band's spins are split.", "Coordinates of k are in the reciprocal axes of the conventional cell.", "The remaining notes are on the crystal's structure and ground state.", "In a wide-gap oxide of Ti, V, Nb, Ta, Mo or W, the gap in r²SCAN is typically 0 to 15% below the measured edge of absorption, by our tests."], "values": {"r²SCAN_gap_without_the_coupling_eV": 3.22, "r²SCAN_gap_with_the_coupling_eV": 3.22, "valence_top_at": "Γ", "conduction_bottom_at": "zone-boundary point k = (0.5, 0, 0)", "valence_spin_splitting_meV": 0, "valence_spin_splitting_coefficient_α_eV_Å": 0, "conduction_spin_splitting_meV": 0, "conduction_spin_splitting_coefficient_α_eV_Å": 0}, "structure": {"cell": {"a": 10.033, "b": 9.963, "c": 7.403, "beta": 111.67}, "sites": [["Ba", "4e", 0.2025, 0.0862, 0.5633], ["Ti", "2a", 0, 0, 0], ["Ti", "4e", 0.3767, 0.0142, 0.0896], ["Nb", "4e", 0.1026, 0.7455, 0.3481], ["Nb", "4e", 0.486, 0.7262, 0.9899], ["O", "4e", 0.0174, 0.5894, 0.7447], ["O", "4e", 0.0695, 0.1615, 0.1459], ["O", "4e", 0.0972, 0.6658, 0.1215], ["O", "4e", 0.1921, 0.5687, 0.5212], ["O", "4e", 0.2981, 0.676, 0.9589], ["O", "4e", 0.3229, 0.171, 0.9575], ["O", "4e", 0.4062, 0.0909, 0.34], ["O", "4e", 0.4181, 0.585, 0.3861], ["O", "4e", 0.492, 0.6601, 0.7511]], "relaxed_in": "r²SCAN", "starting_structure": "a calculated one from the Materials Project"}, "ground_state": {"method": "r²SCAN", "program": "dft", "energy_above_hull_meV_per_atom": 0, "magnetic_order": "none"}, "notes_on_the_results": {"notes": ["Without the coupling, neither edge is a threefold level that lies clear of the other bands, so no split-off energy is given."]}, "run_times": {"this_property": ["r²SCAN+SOC single point with band energies (54 atoms, 20 k-points, with a search for the band edges over many further k-points): 72 s on 16 vCPUs (AMD EPYC)."]}}